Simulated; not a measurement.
{"formula": "Sc3MnB7", "space_group": "Cmcm", "property": "magnetic ground state among collinear orders", "method": {"name": "r²SCAN", "program": "dft", "known_error": "On metals of V to Ni other than oxides and halides in our tests, it told rightly whether a magnet has a net moment or is an antiferromagnet in 82 of 96, made strong magnets' net moments 14% too large on average, and gave moments to 13 of 22 that have no magnetic order. Its competing phases and elements may have used any of our builds. Put on one zero, their energies agreed within 0.13 meV per atom in nine of ten, but about one magnetic run in fifty ended in another state."}, "notes": ["The moments are spins alone, and a site's is that within a sphere whose radius is about 0.4 of its atom's shortest bond.", "Plain r²SCAN's moments in the antiferromagnetic metals that we tested were about right where the measured ones are large, but 1 to 2 μB too high where those are about 2 μB or less. Plain r²SCAN also gives moments, small or large, to many metals that have no magnetic order."], "caution": "Some of these results are doubtful; see the notes after them.", "values": {"magnetic_order": "antiferromagnetic", "kind_of_order_is_decided_in_this_method": false, "net_moment_μB_per_formula_unit": 0.0, "site_moments_μB": {"Mn": [1.35, -1.35]}, "list_of_orders": [{"order": "the ground state's order (spins opposed in none of the Mn–Mn pairs at 3.23 Å, all at 4.73 Å and all at 7.59 Å)", "energy_meV_per_magnetic_atom": -0.8}, {"order": "parallel spins", "energy_meV_per_magnetic_atom": 0}, {"order": "spins opposed in none of the Mn–Mn pairs at 3.23 Å, none at 4.73 Å and all at 7.59 Å", "energy_meV_per_magnetic_atom": 1.8}, {"order": "spins opposed in none of the Mn–Mn pairs at 3.23 Å, all at 4.73 Å and none at 7.59 Å", "energy_meV_per_magnetic_atom": 4.7}, {"order": "spins opposed in all of the Mn–Mn pairs at 3.23 Å, none at 4.73 Å and half at 7.59 Å", "energy_meV_per_magnetic_atom": 100}]}, "structure": {"cell": {"a": 3.241, "b": 14.868, "c": 8.95}, "sites": [["Sc", "4c", 0, 0.2447, 0.25], ["Sc", "8f", 0, 0.1062, 0.5572], ["Mn", "4c", 0, 0.0514, 0.25], ["B", "4c", 0, 0.4482, 0.25], ["B", "8f", 0, 0.272, 0.533], ["B", "8f", 0, 0.368, 0.6508], ["B", "8f", 0, 0.4824, 0.5946]], "relaxed_in": "r²SCAN", "starting_structure": "a calculated one from the Alexandria database"}, "ground_state": {"method": "r²SCAN", "program": "dft", "energy_above_hull_meV_per_atom": 8}, "notes_on_the_results": {"notes": ["By their coarse meshes of k-points, the list's energies can be several meV off.", "The magnetic order is undecided, since the lowest states are too close to rank with confidence. One of them has a net moment of 1.0 μB per formula unit, and the values are for another. Spins are parallel out to 3.24 Å, and opposed in all of the Mn–Mn pairs at 4.73 Å and in all at 5.73 Å. The spins form alternating (001) layers, 4.5 Å apart.", "This is the lowest state found from 16 collinear starts. The list's distances and energies, per Mn, are from rougher runs with fewer k-points, on the structure relaxed from parallel spins. With the two compared states relaxed and with the full k-points, this state lies 2.4 meV per Mn below parallel spins. The list leaves out further states, from +8.0 up."]}}